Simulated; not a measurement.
{"property": "charge levels of a point defect", "host": "rhombohedral LaAlO₃", "formula": "LaAlO3", "space_group": "R-3c", "defect": "a vacancy of O", "symbol": "v_O", "method": "The defects' values and the gaps are calculated by DFT, and not measured. The main ones are the hybrid HSE06's, with PBE0's and r²SCAN's beside them where those were obtained. The program is the DFT code, a plane-wave PAW code, at 420 eV, with one mean-value k-point in each supercell. In every functional the cell is held at r²SCAN's lattice, and the host's sites and the distances between them are r²SCAN's. At each charge r²SCAN relaxed many starts in the small cell (sites, bonds made or broken, spins and random moves), and the best of those in the main cell. HSE06 then relaxed the best few at the charges that might be stable, with further starts where a carrier might settle on one atom. PBE0, whose gap is wider, relaxed HSE06's lowest states again. Charged cells have Kumagai and Oba's correction (Phys. Rev. B 89, 195205), by our own code, with the static permittivity. Band edges are the perfect crystal's in the same functional, a hybrid's from a coarse mesh plus r²SCAN's change to a fine one, and they aren't shifted to the measured gap. A hybrid's band edges have the atoms where its own relaxed perfect supercell has them. As a check of the size, r²SCAN's lowest structures were relaxed again in the large cell. There is no spin–orbit coupling, dispersion term or vibrational energy. Each run's spin is collinear and fixed. Open shells with no net spin were tried only on dangling bonds in a covalent crystal, or where some moments had turned over by themselves. Holes on separate anions were mostly tried only with parallel spins, so their net spin is undecided.", "known_error": "Against 60 measured levels of pairs, most of them in Si and none a deep one in an oxide, this method's HSE06 missed by 0.09 eV on average and by at most 0.42, so close levels or spins may be in the wrong order, and 14 of the 60 came out metastable or at or beyond a band's edge. Against 18 measured binding energies HSE06 missed by 0.21 eV on average and by at most 0.74, nearly always binding too strongly. Other functionals' values weren't checked against measurements. Levels in wide-gap oxides and nitrides are probably less sure, since they move with the share of exact exchange. The large cell moved about 95% of r²SCAN's levels and bindings by 0.09 eV or less, though it tends to move a layered host's further. Searching 61 defects again, with three times the random moves, found a lower state in HSE06 for 5 of them, by 0.2 to 0.5 eV, and at 7 of 183 stable charges.", "definitions": "Each charge has the lowest sites, shape and spin that were found for it, so a level may join states on unlike sites. Levels are thermodynamic. Stable charges, structures and unlabelled values are HSE06's. A level at or just beyond an edge is of a localised state, and may lie inside the real gap, above all where HSE06's is too narrow. Another functional's values are for the same charges, from its own valence band, and may lie outside its own gap. They're left out where no such state was obtained in it, or its lowest isn't counted. A state isn't counted if a carrier has over 30% of its weight spread on the far half of the atoms, so shallow, hydrogen-like levels are missing, and such a donor or acceptor shows as charged across the gap. Nor is one in which the host breaks down at an extreme charge, by joining its anions with more holes than the parts bring or by further atoms leaving their sites, though most that have a milder charge's shape do count, as do most pairs with v_O at +2. Such states weren't searched in full. A state's energy is its cell's less the perfect cell's, with its electrons exchanged at the valence band's top and no reservoir for its atoms. Its nearest atoms are in Å from its middle. An atom's moment is the spin in its share of the cell, which can be a neighbour's dangling bond's. A small v is a vacancy.", "notes_with_values_in_HSE06_unless_they_name_another_method": [], "band_gap_eV": {"HSE06": 5.46, "PBE0": 6.2, "r2SCAN": 4.4}, "stable_charges_in_HSE06": [2, 1, 0], "charge_transition_levels": [{"transition": "(+2/+1)", "above_valence_band_eV": {"HSE06": 3.53, "PBE0": 3.91, "r2SCAN": 2.73, "r2SCAN_in_the_large_cell": 2.75}, "below_conduction_band_in_HSE06_eV": 1.94}, {"transition": "(+1/0)", "above_valence_band_eV": {"HSE06": 3.92, "PBE0": 4.3, "r2SCAN": 3.17, "r2SCAN_in_the_large_cell": 3.17}, "below_conduction_band_in_HSE06_eV": 1.54}], "states": [{"method": "HSE06", "charge": 2, "stable_for_fermi_levels_eV": [0.0, 3.53], "net_spin_μB": 0, "structure": "A 6-fold site of O is empty.", "energy_eV": {"HSE06": 563.697}, "of_which_Kumagai_Oba_correction_eV": 0.148, "nearest_atoms": ["Al 1.57 0.68 -1.19", "Al -1.38 -1.02 1.19", "O -1.31 0.66 2.02", "O 0.09 1.47 -2.03", "O 0.21 -1.46 2.07", "O 1.16 -0.91 -2.07", "O 1.49 2.06 0.06", "O -2.54 -0.26 -0.06", "O 2.55 -0.30 0.04", "O -1.01 -2.36 -0.04", "La -1.32 2.29 0.00", "La 1.47 0.68 2.27", "La -1.32 -0.93 -2.27", "La 1.47 -2.54 0.00"]}, {"method": "HSE06", "charge": 1, "stable_for_fermi_levels_eV": [3.53, 3.92], "net_spin_μB": 1, "structure": "A 6-fold site of O is empty. Its largest moments, in μB, are 0.18 on Al, 0.18 on Al and 0.12 on La.", "energy_eV": {"HSE06": 567.222}, "of_which_Kumagai_Oba_correction_eV": 0.016, "nearest_atoms": ["Al -1.34 -0.98 1.16", "Al 1.52 0.67 -1.16", "La -1.27 2.21 0.00", "O 1.21 -0.93 -2.10", "O 0.20 -1.52 2.10", "O -1.06 -2.39 -0.05", "O 2.60 -0.27 0.05", "O 0.16 1.51 -2.15", "O -1.38 0.61 2.15", "O 1.55 2.16 -0.02", "O -2.64 -0.26 0.02", "La 1.44 0.65 2.22", "La -1.28 -0.93 -2.22", "La 1.44 -2.49 0.00"]}, {"method": "HSE06", "charge": 0, "stable_for_fermi_levels_eV": [3.92, 5.46], "net_spin_μB": 0, "structure": "A 6-fold site of O is empty.", "energy_eV": {"HSE06": 571.145}, "of_which_Kumagai_Oba_correction_eV": 0, "nearest_atoms": ["Al -1.27 -0.93 1.10", "Al 1.44 0.63 -1.10", "La -1.25 2.16 0.00", "O 1.24 -0.94 -2.14", "O 0.18 -1.56 2.15", "O -1.09 -2.43 -0.04", "La 1.42 0.62 2.17", "O 0.16 1.52 -2.19", "La -1.25 -0.91 -2.17", "O 2.66 -0.27 0.03", "O -1.42 0.61 2.20", "O -2.68 -0.26 0.02", "O 1.58 2.20 -0.03", "La 1.41 -2.44 0.00"]}], "search": {"charges_tried": [-2, -1, 0, 1, 2], "r2SCAN_relaxations_in_the_small_cell": 191, "r2SCAN_relaxations_in_the_main_cell": 9, "HSE06_relaxations": 3}, "host_crystal": {"lattice": "relaxed in r²SCAN", "primitive_cell_Å": ["-2.6840 1.5496 4.3700", "-2.6840 -1.5496 -4.3700", "0.0000 -3.0992 4.3700"], "atoms_Å": ["La -2.6840 -1.5496 -1.0925", "La -2.6840 -1.5496 5.4625", "Al 0.0000 0.0000 0.0000", "Al -2.6840 -1.5496 2.1850", "O -2.8458 0.0000 3.2775", "O -2.5221 -3.0992 1.0925", "O -3.9450 -2.4646 3.2775", "O -1.4229 -0.6346 1.0925", "O -1.2610 -2.1842 3.2775", "O -4.1069 -0.9150 1.0925"], "static_permittivity_in_r2SCAN_xx_yy_zz": [25.7, 25.7, 28.8], "supercells": {"small": {"atoms": 80, "nearest_image_Å": 10.7}, "main": {"atoms": 160, "nearest_image_Å": 13.1, "matrix": [[-1, 1, -1], [-1, 1, 3], [3, 1, -1]], "k_point": [0.23, -0.23, -0.25]}, "large": {"atoms": 330, "nearest_image_Å": 16.1}}}, "run_times": ["search of many r²SCAN relaxations, four at a time, in the small cell, 5 runs (79 atoms): 330 to 1,063 s each on 16 vCPUs (AMD EPYC).", "r²SCAN relaxation, in the main cell, 10 runs: 46 to 271 s each on 8 vCPUs (AMD EPYC).", "HSE06 band edges, in the primitive cell (10 atoms): 12 s on 32 vCPUs (AMD EPYC).", "r²SCAN band edges, in the primitive cell, 2 runs (10 atoms): 6 to 11 s each on 32 vCPUs (AMD EPYC).", "HSE06 relaxation, in the main cell, 4 runs: 6 to 10 s each on one H100.", "r²SCAN relaxation, in the large cell, 4 runs: 5 to 9 s each on one H100.", "PBE0 relaxation, in the main cell, 4 runs: 7 to 9 s each on one H100.", "PBE0 band edges, in the primitive cell (10 atoms): 12 s on 32 vCPUs (AMD EPYC).", "HSE06 band edges, in the primitive cell (10 atoms): 35 s on 16 vCPUs (Intel Xeon).", "PBE0 band edges, in the primitive cell (10 atoms): 26 s on 16 vCPUs (Intel Xeon)."]}